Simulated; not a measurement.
{"formula": "BaCuB2O5", "space_group": "C2", "property": "the electronic and static permittivities, Born charges and optical vibrations at Γ", "method": {"name": "the dielectric response, starting from the crystal as relaxed in LDA", "program": "our DFT code", "run_in": "LDA", "as_run": ["Our DFT code calculated the response to a field and the vibrations at Γ by perturbation theory in LDA, for the relaxed crystal, in its magnetic order."], "by_quantity": ["birefringence: LDA, of the electrons alone, at long wavelengths; in size", "refractive index: LDA, of the electrons alone, at long wavelengths"], "in_general": "Perturbation theory gives the electronic permittivity and, except in most magnets, the Born charges. Where it can't take the ground state's functional, another stands in. Harmonic vibrations give the ions' part. Against measurements, r²SCAN's electronic permittivity was typically 5% off (HSE06's 2%), at worst 31% high or 66% low, and the top frequency 3%. Across 120 crystals, r²SCAN's static permittivity was typically 4% off below 20, and 21% above. Our DFT code gives the electrons' response and force constants. A repeat uses VASP. Our own scripts take slopes where runs give only forces or Berry phases, impose symmetry and sum rules, find the modes, and apply Gonze and Lee's formulas.", "caveats": ["In our tests r²SCAN's ε∞ was 7% above measurement in GaAs, but 29% in Cu₂O, whose band edge has d states."]}, "notes": ["Our DFT code calculated the response to a field and the vibrations at Γ by perturbation theory in LDA, for the relaxed crystal, in its magnetic order."], "caution": "Some of these results are doubtful; see the notes after them.", "structure": {"cell": {"a": 6.361, "b": 9.006, "c": 3.924, "beta": 96.6}, "sites": [["Ba", "2a", 0, 0, 0], ["Cu", "2b", 0, 0.589, 0.5], ["B", "4c", 0.1801, 0.3029, 0.402], ["O", "2b", 0, 0.2314, 0.5], ["O", "4c", 0.1846, 0.7236, 0.7654], ["O", "4c", 0.2169, 0.4487, 0.469]], "relaxed_in": "LDA", "starting_structure": "a measured one from the Crystallography Open Database"}, "values": {"electronic_permittivity": 4.46, "static_permittivity": 8.9, "refractive_index": 2.112, "birefringence": 0.602, "lowest_optical_vibration_at_Γ_in_cm⁻¹": 100, "highest_vibration_at_Γ_without_the_longitudinal_shift_in_cm⁻¹": 1359, "highest_vibration_at_Γ_with_the_longitudinal_shift_in_cm⁻¹": 1432}, "notes_on_the_results": {"notes": ["Electronic permittivity ε∞, with the ions held: 5.62 along b, and from 3.12 to 4.64 in the plane of a and c, with a mean of 4.46. Well below the gap and above the vibrations, the mean gives a refractive index of 2.112, and the birefringence is 0.602. In LDA, whose gaps are usually too narrow, the least direct gap is only 0.78 eV, so the index and the figures that follow from it may be too large. In our tests r²SCAN's ε∞ was 7% above measurement in GaAs, but 29% in Cu₂O, whose band edge has d states.", "Born charges in e, as means over directions: Ba +2.74 (principal values +2.49, +2.74 and +2.99), Cu +1.58 (principal values +0.74, +1.89 and +2.11), B +2.13 (principal values +0.46, +2.57 and +3.37), O1 −1.70 (principal values −2.75, −1.58 and −0.76), O2 −1.81 (principal values −2.89, −1.38 and −1.17), O3 −1.63 (principal values −2.32, −1.47 and −1.10).", "Static permittivity, with the ions free and the cell held: 11.3 along b, and from 6.59 to 8.85 in the plane of a and c, with a mean of 8.92. Of the 4.46 that the ions add to the mean, 1.15 comes from the vibration at 100 cm⁻¹ (kinetic energy 52% Ba, 26% Cu and 18% O), 0.63 from that at 133 cm⁻¹ (38% Ba, 31% O and 24% Cu) and 0.50 from that at 199 cm⁻¹ (80% O and 11% Cu). The polar vibrations' mean frequency, weighted by what each adds and taken over inverse squares, is 143 cm⁻¹.", "Optical vibrations at Γ, without the longitudinal shift, run from 100 to 1359 cm⁻¹, and number 24. The lowest one's kinetic energy is 52% Ba, 26% Cu and 18% O, and the highest one's 75% B and 25% O. With the field that a long polar wave brings, the highest frequency in any direction is 1432 cm⁻¹."], "on_the_method": {"caveats": ["In LDA, whose gaps are usually too narrow, the least direct gap is only 0.78 eV, so the index and the figures that follow from it may be too large."]}}, "run_times": {"this_calculation": ["Our DFT code, LDA DFPT Γ-point phonons, permittivity and Born charges with their ground state (18 atoms, 160 k-points, 320-point k-mesh for the field's response in a reduced basis, spin-polarised): 18 min on 16 vCPUs (AMD EPYC)."]}}